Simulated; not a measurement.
{"material": "amorphous Si₉₁Zr₉ oxynitride with 50% N", "nominal_atomic_percent": {"N": 30.77, "O": 30.77, "Si": 35.0, "Zr": 3.46}, "how_its_cells_were_made": "The learned potential PET-MAD-S 1.6 cooled 6 melts of about 101 atoms (starting temperature 3600 to 4100 K) at 79 to 91 K/ps, with its pressure corrected to DFT's, to 45% of their starting temperature, and then to 300 K in a few ps. VASP, in r²SCAN+rVV10 without spin, then relaxed each glass's atoms and volume at 0 K. Springs kept the hot anions from pairing. So fast a quench leaves more disorder than a real glass has, and the composition may really crystallise or unmix.", "cell": "Number 5 of 6. One cell's values scatter about the glass's.", "atoms_in_the_cell": {"N": 30, "O": 31, "Si": 35, "Zr": 3}, "structure": {"method": "A learned potential's quench, last relaxed in r²SCAN+rVV10 by our DFT code.", "cubic_cell_side_angstrom": 10.734, "positions_angstrom": {"N": [[2.98, 9.05, 4.02], [8.11, 1.59, 8.43], [8.22, 8.01, 3.89], [9.77, 3.89, 9.41], [1.49, 2.33, 5.5], [0.68, 10.23, 5.47], [0.15, 8.89, 3.17], [5.93, 2.35, 10.43], [9.95, 10.1, 7.89], [6.61, 1.75, 2.38], [8.64, 5.66, 0.65], [7.86, 6.04, 6.47], [7.01, 4.14, 8.41], [9.66, 8.16, 1.2], [4.26, 8.92, 6.96], [0.37, 6.16, 10.26], [6.86, 1.86, 5.37], [0.82, 8.24, 7.69], [1.39, 7.08, 5.28], [5.09, 6.2, 7.97], [9.06, 3.52, 6.67], [6.32, 7.47, 1.82], [5.85, 9.7, 3.27], [6.77, 10.44, 7.09], [1.19, 0.56, 3.33], [10.71, 5.61, 7.43], [9.7, 5.75, 4.86], [0.41, 6.34, 2.55], [3.96, 9.24, 1.35], [1.37, 4.64, 3.81]], "O": [[4.36, 0.7, 6.31], [5.67, 4.58, 6.02], [4.22, 6.06, 4.34], [6.35, 10.24, 0.8], [0.75, 9.44, 10.03], [6.35, 4.51, 1.36], [5.27, 8.5, 9.99], [9.65, 1.44, 4.98], [2.06, 10.6, 7.67], [4.26, 4.03, 8.95], [9.29, 7.75, 9.36], [6.55, 6.4, 10.16], [3.85, 0.67, 2.91], [1.82, 7.84, 0.91], [0.0, 3.89, 1.35], [2.28, 0.73, 0.8], [2.7, 6.23, 7.2], [8.38, 10.28, 2.52], [4.11, 10.67, 9.06], [2.35, 5.18, 1.14], [3.21, 6.58, 9.8], [5.92, 8.07, 5.23], [2.46, 2.77, 2.7], [8.36, 2.94, 0.77], [6.76, 8.06, 7.9], [6.79, 5.98, 4.0], [7.82, 10.04, 9.48], [1.93, 4.61, 8.92], [8.09, 3.4, 4.02], [5.55, 1.96, 7.97], [5.38, 3.67, 3.72]], "Si": [[1.13, 6.77, 6.93], [1.37, 9.69, 4.01], [5.47, 5.08, 4.5], [5.66, 3.26, 9.01], [6.95, 5.98, 0.94], [0.53, 1.11, 4.87], [9.21, 8.88, 2.73], [5.93, 1.13, 6.57], [5.97, 8.9, 6.74], [3.46, 5.45, 8.55], [0.52, 6.09, 4.23], [1.91, 3.17, 4.2], [6.76, 2.92, 1.04], [0.48, 7.86, 1.88], [0.35, 4.94, 8.97], [1.09, 4.84, 2.11], [6.53, 8.1, 3.55], [6.84, 0.04, 2.3], [6.45, 5.32, 7.26], [9.39, 5.19, 6.45], [9.41, 4.1, 0.39], [5.49, 8.72, 0.87], [6.62, 2.63, 3.85], [8.53, 2.54, 5.37], [10.46, 8.8, 8.93], [9.58, 6.94, 0.01], [5.85, 7.3, 9.02], [8.41, 10.72, 8.11], [1.98, 6.37, 0.09], [0.72, 9.85, 7.06], [4.11, 9.8, 2.97], [3.66, 10.44, 7.45], [2.41, 1.18, 2.35], [8.19, 6.51, 4.8], [8.53, 3.2, 8.31]], "Zr": [[3.5, 7.54, 5.47], [6.23, 0.47, 9.52], [2.66, 9.86, 10.51]]}}, "density": {"method": "The volume that VASP's r²SCAN+rVV10 gave after the learned potential's quench.", "known_error": "It was 4% from the measured density (root mean square) in 45 oxide glasses and dense films.", "g_per_cm3": 2.92}, "thermal_conductivity": {"method": "Calculated by the harmonic theory of Allen and Feldman, in r²SCAN+rVV10 without spin, by our plane-wave PAW DFT code. That relaxed the cell's atoms again at its volume, to 0.003 eV/Å, and found its force constants by perturbation theory, at 500 eV and Γ. They were interpolated to 4×4×4 wavevectors, with the long-ranged forces of the Born charges. A mode's diffusivity sums its couplings to the others by the heat flux, and we gave that sum's delta function a Gaussian's standard deviation of 1.7 meV, which is four spacings of the lower half of the modes. The modes have Bose–Einstein statistics, and the structure is frozen at every temperature. Anharmonicity, the long free paths of sound waves, any electrons' heat and a film's interfaces are left out.", "known_error": "It usually reads low, and it failed its check on films. For about 55 bulk oxide glasses at room temperature, it gave a median 0.8 of the measured value, and 0.65 to 1.1 for eight in ten. About a quarter of those were measured as diffusivities, which we multiplied by our own heat capacities. For 19 oxide and nitride films the median was 0.8 too, but that range was 0.5 to 1.6, and it predicted the changes between one laboratory's films no better than assuming none. In–Zn and In–Ga–Zn oxides read 0.45 to 0.75, and no oxide of Hf or Zr could be checked. Other temperatures are nearly unchecked, and the cold values can be much lower still, as Si₃N₄'s was at 100 K.", "at_300_k_w_per_m_k": 0.977, "along_x_y_and_z_at_300_k_w_per_m_k": [0.946, 0.959, 1.03], "by_temperature_w_per_m_k": {"100 K": 0.389, "150 K": 0.596, "200 K": 0.757, "250 K": 0.881, "300 K": 0.977, "400 K": 1.11, "500 K": 1.2, "600 K": 1.25}}, "dielectric_response": {"method": "Perturbation theory in r²SCAN+rVV10 by our DFT code, on a shifted 2×2×2 mesh, with the ions' part from the harmonic modes at Γ. One soft mode can dominate that part in a cell.", "known_error": "These weren't themselves checked against measurements. In 356 oxide cells both constants were a median 2% above those of a method in VASP, whose static constant erred by about 25% against measured oxides. That one was 1.6 to 1.8 times too high for five of nine films with much La or Zr, and only 0.4 to 0.6 of the four highest measured constants, those of Nb₂O₅, SrTa₂O₆, LaLuO₃ and a bismuth borate.", "electronic_dielectric_constant": 3.26, "static_dielectric_constant": 7.08, "mean_born_charges_e": {"N": -2.25, "O": -1.89, "Si": 3.22, "Zr": 4.42}}, "run_times": ["r²SCAN+rVV10 relaxation, perturbation theory with a field and Allen–Feldman sums in our DFT code (99 atoms): 342 s on 16 vCPUs (AMD EPYC)."]}